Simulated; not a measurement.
{"formula": "Sn3WO6", "space_group": "C2/c", "property": "orbital make-up of the electronic states", "method": {"name": "r²SCAN+rVV10, with Löwdin's projections of the states", "program": "our DFT code", "known_error": "In our tests on 61 crystals, our DFT code and VASP agreed within 0.05 eV on a centre and 1 point on a share nine times in ten, but another choice of orbitals often changes a share by 10 to 60% of itself, and typically moves a centre by 0.1 eV, or by 0.3 for an early metal's d and 0.7 for a metal's p."}, "notes": ["Our DFT code projects the states on free atoms' orbitals, made orthogonal by Löwdin's method, and our own script averages over energy, so counts and shares are approximate.", "A shell's centre is the mean energy of the middle 80% of its filled states, over all its element's atoms, and its marks are the means around their 10% and 90% points. Its count includes its share of the bonds, so a formally empty shell has one too.", "What a shell has below the lowest energy that is counted, as in the 2s bands of N, O and F, is left out, so its count can be short.", "Energies are from the valence-band top, and states are counted down to −12 eV, or −17 for Sn 5s. A shell may have gaps between its marks, so its centre is a mean and needn't be a level. Weight in a distant band can pull a mark far out, and the centre too.", "The shares of the highest filled and the lowest empty state are means over any states that are degenerate with them. Those within 0.3 eV can differ, since a flatter band nearby can outweigh that state.", "The rest of the states lies in shells that aren't named, such as most elements' outer s, or in no orbital, as between the atoms. Most metals' empty p shells aren't projected on, so their neighbours' counts and shares take in part of that weight.", "These states are calculated without spin–orbit coupling, which would split Sn 5p and W 5d.", "The remaining notes are on the crystal's structure and ground state.", "The gap in r²SCAN+rVV10 is typically 20 to 30% too narrow, by our tests."], "values": {"filled_shells": {"Sn 5s": {"electrons_per_atom": 1.6, "centre_eV": -4.11, "lower_mark_eV": -7.7, "upper_mark_eV": -0.4}, "Sn 5p": {"electrons_per_atom": 1.1, "centre_eV": -3.17, "lower_mark_eV": -6.2, "upper_mark_eV": -0.6}, "W 5d": {"electrons_per_atom": 3.1, "centre_eV": -5.36, "lower_mark_eV": -7.2, "upper_mark_eV": -3.1}, "O 2p": {"electrons_per_atom": 4.9, "centre_eV": -3.84, "lower_mark_eV": -6.8, "upper_mark_eV": -1.7}}, "shares_within_0.3_eV_of_the_valence_band_top_percent": {"Sn 5s": 42, "O 2p": 37, "Sn 5p": 17, "W 5d": 2, "the rest": 2}, "shares_within_0.3_eV_of_the_conduction_band_bottom_percent": {"Sn 5p": 44, "W 5d": 33, "O 2p": 12, "Sn 5s": 2, "the rest": 9}, "shares_of_the_highest_filled_state_percent": {"Sn 5s": 44, "O 2p": 37, "Sn 5p": 16, "W 5d": 1, "the rest": 2}, "shares_of_the_lowest_empty_state_percent": {"Sn 5p": 51, "W 5d": 27, "O 2p": 10, "Sn 5s": 1, "the rest": 10}}, "structure": {"cell": {"a": 12.684, "b": 8.04, "c": 13.693, "beta": 111.49}, "sites": [["Sn", "8f", 0.0733, 0.1262, 0.1171], ["Sn", "8f", 0.1624, 0.4364, 0.3721], ["Sn", "8f", 0.1668, 0.1494, 0.8844], ["W", "8f", 0.0792, 0.3689, 0.5913], ["O", "8f", 0.0441, 0.1453, 0.5432], ["O", "8f", 0.0454, 0.4004, 0.0795], ["O", "8f", 0.0634, 0.3568, 0.8799], ["O", "8f", 0.1707, 0.3417, 0.722], ["O", "8f", 0.1869, 0.3926, 0.5307], ["O", "8f", 0.2101, 0.1407, 0.0596]], "relaxed_in": "r²SCAN+rVV10", "starting_structure": "a calculated one from the Materials Project"}, "ground_state": {"method": "r²SCAN+rVV10", "program": "our DFT code", "energy_above_hull_meV_per_atom": 35, "magnetic_order": "none"}, "run_times": {"this_property": ["Our DFT code, r²SCAN+rVV10 single point with density of states (40 atoms, 4×4×4 k-mesh, 9×9×9 k-mesh for the density of states): 3.3 min on 16 vCPUs (AMD EPYC)."]}}